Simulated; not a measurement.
{"formula": "CaAu4Sb2", "space_group": "Pnma", "property": "core-level shift in X-ray photoemission", "of": {"line": "Ca 2p", "reference": "calcium, in space group 225"}, "method": {"name": "r²SCAN without spin–orbit coupling, with a core electron lifted to the Fermi level on one atom in a supercell of 112 atoms, and the valence electrons relaxed (ΔSCF). Our own script subtracts the reference crystal's result", "program": "VASP 6.6.1", "known_error": "In our tests on 43 lines of metals it missed the measured shifts by 0.3 eV on average, and Pd's and Pt's in intermetallics were about 0.6 too high."}, "notes": ["A positive shift is a higher binding energy than the reference's. The initial-state part is from the level's depth in the ground state, and the screening part is positive where the hole is screened less well than in the reference. Satellites, vibrations and surfaces are left out.", "The level's depth is from the crystal's own cell, and the screening part from two runs of the supercell with the same settings, with the hole and without. There the hole's atom is a species of its own, and the others may have softer PAW files.", "The reference was calculated at its measured structure."], "values": {"binding_energy_from_the_fermi_level_eV": 345.94, "binding_energy_shift_eV": -0.26, "initial_state_part_eV": -0.75, "screening_part_eV": 0.49, "counted_from": "the Fermi level", "reference_counted_from": "the Fermi level"}, "structure": {"cell": {"a": 17.902, "b": 4.747, "c": 7.385}, "sites": [["Ca", "4c", 0.1425, 0.25, 0.0272], ["Au", "4c", 0.0825, 0.25, 0.4089], ["Au", "4c", 0.3173, 0.25, 0.2671], ["Au", "4c", 0.3291, 0.25, 0.878], ["Au", "4c", 0.4646, 0.25, 0.4089], ["Sb", "4c", 0.2268, 0.25, 0.5775], ["Sb", "4c", 0.4857, 0.25, 0.7868]], "relaxed_in": "r²SCAN", "starting_structure": "a calculated one from the Alexandria database"}, "ground_state": {"method": "r²SCAN", "program": "our DFT code", "energy_above_hull_meV_per_atom": 76, "magnetic_order": "none"}, "run_times": {"this_property": ["VASP, r²SCAN ground state with its core levels, 2 runs: 11 s (1 atom, 17×17×17 k-mesh) and 34 min (28 atoms, 140 k-points) on 16 vCPUs.", "VASP, r²SCAN ΔSCF core-level binding energy from a ground state and a core-hole run, 2 runs: 15 min (27 atoms, 3×3×3 k-mesh) and 2.3 h (112 atoms, 16 k-points) on 16 vCPUs (AMD EPYC).", "Together these used 51 vCPU-hours.", "Its runs, timed or not, include those on its reference."]}}